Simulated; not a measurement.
{"formula": "Mg3Ru5P4", "space_group": "Pm", "property": "Mössbauer parameters", "of": {"nucleus": "99Ru"}, "method": {"name": "r²SCAN", "program": "dft", "known_error": "In our tests its isomer shifts missed 11 measured ones by 0.06 mm/s on average, of a range of 1.9."}, "notes": ["The parameters are for atoms at rest. Velocities are for the γ ray of 89.4 keV. The coupling is eQVzz, for the excited level's tabulated quadrupole moment Q of +231 mb (Stone, IAEA, INDC(NDS)-0833, 2021). A site's number counts its element's sites in the structure's order.", "The isomer shift is against Ru metal, from the density at the nucleus by a straight line that is fitted to the measured shifts of 11 sites. Four of those are complex ions, which we calculated in salts of our own choice. We haven't compared this nucleus's calculated couplings with measured ones.", "Where the asymmetry is near 1, the signs and Vzz's axis say little."], "values": {"sites": {"Ru1": {"isomer_shift_mm_per_s": -0.36, "quadrupole_coupling_mm_per_s": -0.37, "Vzz_1e21_V_per_m2": -4.81, "asymmetry": 0.38, "Vzz_axis": "at 45° to its shortest bond (to P)"}, "Ru2": {"isomer_shift_mm_per_s": -0.34, "quadrupole_coupling_mm_per_s": -0.09, "Vzz_1e21_V_per_m2": -1.12, "asymmetry": 0.42, "Vzz_axis": "along c"}, "Ru3": {"isomer_shift_mm_per_s": -0.71, "quadrupole_coupling_mm_per_s": -0.31, "Vzz_1e21_V_per_m2": -4.03, "asymmetry": 0.92, "Vzz_axis": "at 32° to its shortest bond (to P)"}, "Ru4": {"isomer_shift_mm_per_s": -0.38, "quadrupole_coupling_mm_per_s": -0.54, "Vzz_1e21_V_per_m2": -7.03, "asymmetry": 0.76, "Vzz_axis": "at 76° to its shortest bond (to P)"}, "Ru5": {"isomer_shift_mm_per_s": -0.37, "quadrupole_coupling_mm_per_s": 0.28, "Vzz_1e21_V_per_m2": 3.59, "asymmetry": 0.77, "Vzz_axis": "along b"}}, "mean_isomer_shift_mm_per_s": -0.43}, "structure": {"cell": {"a": 6.448, "b": 3.799, "c": 6.911, "beta": 90.14}, "sites": [["Mg", "1a", 0, 0, 0], ["Mg", "1a", 0.486, 0, 0.824], ["Mg", "1b", 0.5352, 0.5, 0.4931], ["Ru", "1a", 0.373, 0, 0.2197], ["Ru", "1a", 0.8583, 0, 0.5995], ["Ru", "1b", 0.0599, 0.5, 0.3209], ["Ru", "1b", 0.1691, 0.5, 0.7133], ["Ru", "1b", 0.6689, 0.5, 0.1066], ["P", "1a", 0.2049, 0, 0.5144], ["P", "1a", 0.7413, 0, 0.2861], ["P", "1b", 0.2914, 0.5, 0.0416], ["P", "1b", 0.8051, 0.5, 0.7888]], "relaxed_in": "r²SCAN", "starting_structure": "a guess, made by putting other elements into another crystal's structure, and relaxing or resizing it with learned potentials"}, "ground_state": {"method": "r²SCAN", "program": "dft", "energy_above_hull_meV_per_atom": 12, "magnetic_order": "none"}, "notes_on_the_results": {"notes": ["By Löwdin's projections, Ru1's d orbitals hold 7.65 electrons, and dxy + dx²−y² − (dxz + dyz)/2 − dz² is +0.05, with z along the axis of Vzz; Ru3's d orbitals hold 7.54 electrons, and dxy + dx²−y² − (dxz + dyz)/2 − dz² is −0.02, with z along the axis of Vzz; Ru4's d orbitals hold 7.71 electrons, and dxy + dx²−y² − (dxz + dyz)/2 − dz² is −0.12, with z along the axis of Vzz. These counts move charge from anions to cations, so they compare only between sites with like neighbours, and to about 0.03 electron. A positive imbalance makes Vzz more positive, but uneven p orbitals, which aren't counted, often outweigh it."]}, "run_times": {"this_property": ["r²SCAN single point with electric field gradients, 2 runs (12 atoms): 22 s (512 k-points) and 38 s (1,080 k-points) on 16 vCPUs (AMD EPYC).", "r²SCAN single point (12 atoms, 512 k-points): 30 s on 16 vCPUs (AMD EPYC).", "Together these used 24 vCPU-minutes."]}}